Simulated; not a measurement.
{"formula": "Ni2TiTe3", "space_group": "P2_1/m", "property": "one free layer's structure and bands, and the energy to peel it off the crystal", "method": {"name": "r²SCAN+rVV10", "program": "dft", "known_error": "Layers with moments or a Hubbard U are all but untested against measurement, and in our tests of r²SCAN+rVV10 on others its exfoliation energies lay within the wide scatter of measurements for three crystals and 35% under the one measurement for a fourth, and of gapless layers only graphene has been compared, whose work function it put 0.3 eV too low."}, "notes": ["The layer's values leave out spin–orbit coupling.", "The free layer keeps the order of spins that it has within the crystal, though the crystal as a whole is antiferromagnetic, and no other was tried.", "r²SCAN can give a metal moments that the real one lacks, so the layer's may be false, and so may the bands that it has with them.", "The shortest contact between the crystal's layers is Te–Te.", "The layer was relaxed with about 14 Å of vacuum between its images, keeping its symmetry, and wasn't tested for distortions or unstable vibrations. Its cell is converged to about 0.3% by its stress, with any steps made between relaxations in fixed cells.", "The space group and the ground state are the bulk crystal's, as are the sizes of the errors in the later notes, though their warnings about the method hold for the layer too."], "caution": "The crystal's structure or ground state is in some doubt; see the notes after the results.", "values": {"exfoliation_energy_meV_per_Å2": 23.7, "exfoliation_energy_meV_per_atom": 80, "layer_band_gap_eV": 0.0, "layer_states_at_fermi_level_per_eV_per_atom": 0.54, "layer_work_function_eV": 4.86, "layer_magnetic_order": "ferromagnetic", "layer_net_moment_μB_per_formula_unit": 0.98, "layer_thickness_between_outermost_nuclei_Å": 3.73, "layer_strain_when_freed_percent": -0.4, "layer_spacing_in_the_crystal_Å": 6.7, "shortest_contact_between_layers_Å": 3.85}, "structure": {"free_layer": {"layer_group_in_its_standard_setting": "p2_1/m11", "cell": {"a": 3.773, "b": 10.625, "gamma": 90.0}, "columns": ["element", "x", "y", "height_Å", "moment_within_its_sphere_μB"], "atoms": [["Ni", 0.75, 0.9639, -0.707, 0.24], ["Ni", 0.25, 0.4177, -0.001, 0.54], ["Ni", 0.75, 0.5823, 0.001, 0.54], ["Ni", 0.25, 0.0361, 0.707, 0.24], ["Ti", 0.75, 0.1984, -0.054, 0.01], ["Ti", 0.25, 0.8016, 0.054, 0.01], ["Te", 0.25, 0.0773, -1.866, 0.02], ["Te", 0.75, 0.7484, -1.839, 0.02], ["Te", 0.75, 0.4012, -1.666, 0.04], ["Te", 0.25, 0.5988, 1.666, 0.04], ["Te", 0.25, 0.2516, 1.839, 0.02], ["Te", 0.75, 0.9227, 1.866, 0.02]], "relaxed_in": "r²SCAN+rVV10"}, "bulk_crystal": {"cell": {"a": 7.36, "b": 3.788, "c": 10.15, "beta": 106.9}, "sites": [["Ni", "2e", 0.0433, 0.25, 0.4335], ["Ni", "2e", 0.5931, 0.25, 0.0853], ["Ti", "2e", 0.1963, 0.25, 0.6995], ["Te", "2e", 0.5705, 0.25, 0.8336], ["Te", "2e", 0.7253, 0.25, 0.4951], ["Te", "2e", 0.9546, 0.25, 0.1699]], "relaxed_in": "r²SCAN+rVV10", "starting_structure": "a calculated one from the Alexandria database"}}, "ground_state": {"method": "r²SCAN+rVV10", "program": "dft", "energy_above_hull_meV_per_atom": 3, "magnetic_order": "antiferromagnetic", "kind_of_order_is_decided_in_this_method": false}, "notes_on_the_results": {"notes": ["The remaining notes are on the crystal's structure and ground state.", "The magnetic order is undecided, since the lowest states are too close to rank with confidence. DFT often gives a metal weak moments that the real one lacks, so this one's may not be real."]}, "run_times": {"this_property": ["r²SCAN+rVV10 single point, 11 runs (spin-polarised): from 27 s (12 atoms, 90 k-points, cell with vacuum) to 8.5 min (24 atoms, 450 k-points) on 16 vCPUs (AMD EPYC), summing to 55 min.", "r²SCAN+rVV10 relaxation in a fixed cell, 4 runs (12 atoms, 90 k-points, spin-polarised, cell with vacuum): from 43 s (4 steps) to 56 s (6 steps) on 16 vCPUs (AMD EPYC), summing to 3.2 min.", "r²SCAN+rVV10 single point with band energies (12 atoms, 90 k-points, bands at 124 k-points, spin-polarised, cell with vacuum): 67 s on 16 vCPUs (AMD EPYC).", "Together these used 16 vCPU-hours."]}}